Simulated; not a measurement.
{"material": "Hf0.5Zr0.5O2 with La on 6.25% of the cation sites and H on 3.12% of the anion sites, stress-free", "wanted": "its permittivity, stiffness and piezoelectric constants", "series": ["Hf0.5Zr0.5O2 with 2 La on cation sites and 2 X on anion sites, in a cell of 32 formula units, stress-free: the element X changes", "Hf0.5Zr0.5O2 with 2 X on cation sites and 2 H on anion sites, in a cell of 32 formula units, stress-free: the element X changes", "Hf0.5Zr0.5O2 with n La on cation sites and n H on anion sites, in a cell of 32 formula units, stress-free: the number n changes", "Fluorite oxides with 2 La on cation sites and 2 H on anion sites, in a cell of 32 formula units, stress-free: the host changes"], "method": "Plane-wave PAW DFT in our DFT code, at 0 K, in a neutral periodic cell of 32 formula units, Hf15Zr15La2O62H2, with a smooth cutoff centred at 570 eV (510 in HSE06). Structures were searched with the learned potential PET-MAD, and relaxed on the forces of r²SCAN+rVV10. The cations are in one fixed quasi-random arrangement. Vacancies and guest anions are on the lowest sites that a search of each stress-free phase found. The search for the tetragonal phase leans against forms in which Hf and Zr lose their eighth bond, so such a form can lie lower. The cell's edges are relaxed and its angles held, but for the monoclinic one. Values in r²SCAN, PBEsol, LDA and HSE06 are each relaxed again in that functional, on its own lattice. Gaps are between the last filled and the first empty level on four k-points that include Γ, after a search for lower electronic states. Optical permittivities and Born charges are by perturbation theory, on k-points that our DFT code refines. The ions' harmonic response, the stiffness and the Berry phases are by finite differences on the k-point (¼, ¼, ¼), and in HSE06 on those four points.", "definitions": "Permittivities are relative and at fixed strain, stiffnesses are at fixed field, and piezoelectric constants are the proper ones. All are those of one domain, with no part from moving walls, hopping defects or a change of phase. Axes 1, 2 and 3 are x, y and z, which lie along or near each cell's a, b and c. In the polar phase a is the long axis, and c points along the polarisation as counted from the fluorite structure. The tetragonal phase has a cell like the fluorite's, and its fourfold axis is that of its largest shift, which is usually a. d33f is along c, with the plane across it clamped. A mean is a third of the trace. The effective polar frequency is that at which one vibration with all the Born charges' strength would give the ions' part of the permittivity. The shifts are means along axis 3, for a field or a strain along it, and linearity is tested only there. Coordinations are Hoppe's effective ones.", "known_errors": ["Mean errors of r²SCAN+rVV10 against measurements at room temperature, with marks that were set beforehand: monoclinic and polar fluorites' static permittivity, 17% on 4 values (mark 25%); bulk yttria-stabilised zirconia's static permittivity, 21% on 4 values (mark 20%) and 44% on 1 change with doping, which misses; doped tetragonal and cubic films' static permittivity, 41% on 6 values (mark 25%), which misses; yttria-stabilised zirconia's optical permittivity, 9% on 1 value (mark 10%).", "For HfO2 and its alloys alone, the sizes were off by these amounts: static permittivity −31 to +145% (8 values).", "For ZrO2 and its alloys alone, the sizes were off by these amounts: static permittivity −11 to +27% (6 values); optical permittivity +9% (1 value).", "Laboratories differ by up to about half on these permittivities. Stiffnesses, piezoelectric constants, strained films and uncompensated vacancies weren't checked against measurements.", "Against denser k-meshes, in one or two doped cells, the semilocal permittivities, stiffnesses and e33 moved by 0.2% at most, and the shears' e by under 2%, but the one k-point splits tetragonal HfO2's two equal principal values by up to 6%.", "In 16 polar cells VASP, along our DFT code's patterns of shifts, differed on average by 2.9% in the ions' part of ε33, 3.7% in e33 and 0.6% in C33.", "In 3 doped hafnias, the standard deviation between two or three quasi-random arrangements was 0 to 2% in the monoclinic phase's mean static permittivity, 1 to 5% in the polar one's, 18 to 39% in the tetragonal one's and 7 to 43% in e33.", "In 5 doped zirconias, the standard deviation between two or three quasi-random arrangements was 0 to 1% in the monoclinic phase's mean static permittivity, 1 to 10% in the polar one's, 2 to 7% in the tetragonal one's and 3 to 32% in e33."], "doubts": ["Some of these results are doubtful; see the notes after them."], "phases": {"polar orthorhombic (Pca2₁)": {"mean_static_permittivity": {"r²SCAN+rVV10": 23.2, "r²SCAN": 23.9, "PBEsol": 24.5, "LDA": 23.0, "HSE06": 23.0}, "static_permittivity_11_22_33": {"r²SCAN+rVV10": [20.2, 24.4, 24.8], "r²SCAN": [20.8, 25.5, 25.6], "PBEsol": [21.4, 26.3, 25.7], "LDA": [20.2, 24.7, 24.1], "HSE06": [20.0, 24.4, 24.7]}, "mean_optical_permittivity": {"r²SCAN+rVV10": 4.9, "r²SCAN": 4.87, "PBEsol": 5.33, "LDA": 5.33, "HSE06": 4.55}, "e33_C_per_m2": {"r²SCAN+rVV10": -1.57, "r²SCAN": -1.41, "PBEsol": -1.47, "LDA": -1.66, "HSE06": -1.36}, "e31_C_per_m2": {"r²SCAN+rVV10": -1.62, "r²SCAN": -1.88, "PBEsol": -1.53, "LDA": -1.23, "HSE06": -1.94}, "e32_C_per_m2": {"r²SCAN+rVV10": -1.62, "r²SCAN": -1.61, "PBEsol": -1.52, "LDA": -1.48, "HSE06": -1.54}, "e15_C_per_m2": {"r²SCAN+rVV10": -0.25, "r²SCAN": -0.32, "PBEsol": -0.24, "LDA": -0.16, "HSE06": -0.34}, "e24_C_per_m2": {"r²SCAN+rVV10": 0.59, "r²SCAN": 0.59, "PBEsol": 0.64, "LDA": 0.65, "HSE06": 0.5}, "d33_pm_per_V": {"r²SCAN+rVV10": -2.8, "r²SCAN": -2.0, "PBEsol": -2.6, "LDA": -3.5, "HSE06": -1.9}, "d31_pm_per_V": {"r²SCAN+rVV10": -2.7, "r²SCAN": -4.1, "PBEsol": -2.6, "LDA": -1.1, "HSE06": -4.5}, "d32_pm_per_V": {"r²SCAN+rVV10": -2.4, "r²SCAN": -2.2, "PBEsol": -2.3, "LDA": -2.2, "HSE06": -1.9}, "d15_pm_per_V": {"r²SCAN+rVV10": -2.9, "r²SCAN": -4.0, "PBEsol": -3.0, "LDA": -1.8, "HSE06": -4.4}, "d24_pm_per_V": {"r²SCAN+rVV10": 6.6, "r²SCAN": 6.6, "PBEsol": 7.6, "LDA": 7.3, "HSE06": 5.5}, "d33f_pm_per_V": {"r²SCAN+rVV10": -4.41, "r²SCAN": -3.92, "PBEsol": -4.26, "LDA": -4.68, "HSE06": -3.65}, "C11_C22_C33_GPa": {"r²SCAN+rVV10": [361, 373, 363], "r²SCAN": [338, 372, 367], "PBEsol": [348, 361, 352], "LDA": [383, 377, 363], "HSE06": [333, 384, 378]}, "C23_C13_C12_GPa": {"r²SCAN+rVV10": [126, 109, 144], "r²SCAN": [125, 101, 133], "PBEsol": [125, 110, 141], "LDA": [132, 126, 160], "HSE06": [128, 97, 130]}, "C44_C55_C66_GPa": {"r²SCAN+rVV10": [90, 86, 120], "r²SCAN": [88, 80, 115], "PBEsol": [84, 80, 113], "LDA": [89, 89, 122], "HSE06": [91, 78, 115]}, "Hill_bulk_and_shear_moduli_GPa": {"r²SCAN+rVV10": [206, 106], "r²SCAN": [199, 103], "PBEsol": [201, 100], "LDA": [217, 106], "HSE06": [200, 104]}, "gap_eV": {"r²SCAN+rVV10": 4.46, "r²SCAN": 4.48, "PBEsol": 3.92, "LDA": 3.9, "HSE06": 5.57}, "lattice_constants_A": {"r²SCAN+rVV10": [5.275, 5.07, 5.099], "r²SCAN": [5.292, 5.081, 5.115], "PBEsol": [5.265, 5.064, 5.092], "LDA": [5.219, 5.027, 5.05], "HSE06": [5.283, 5.076, 5.109]}, "what_explains_them_in_r²SCAN+rVV10": {"volume_per_cation_site_A3": 34.1, "density_g_per_cm3": 8.093, "by_element": {"La": {"coordination": 7.0, "bond_A": 2.371, "bader_charge_e": 2.12, "mean_born_charge_e": 4.18, "shift_against_O_pm_per_MV_per_cm": 0.99, "shift_against_O_pm_per_percent_of_strain": -2.17}, "Hf": {"coordination": 6.8, "bond_A": 2.132, "bader_charge_e": 2.72, "mean_born_charge_e": 5.23, "shift_against_O_pm_per_MV_per_cm": 0.79, "shift_against_O_pm_per_percent_of_strain": -1.06}, "Zr": {"coordination": 6.7, "bond_A": 2.143, "bader_charge_e": 2.68, "mean_born_charge_e": 5.29, "shift_against_O_pm_per_MV_per_cm": 0.84, "shift_against_O_pm_per_percent_of_strain": -1.08}, "O": {"coordination": 3.3, "bond_A": 2.143, "bader_charge_e": -1.36, "mean_born_charge_e": -2.65}, "H": {"coordination": 2.9, "bond_A": 2.1, "bader_charge_e": -0.63, "mean_born_charge_e": -0.95, "shift_against_O_pm_per_MV_per_cm": -0.35, "shift_against_O_pm_per_percent_of_strain": 1.2}}, "largest_shear_stress_that_the_held_shape_leaves_GPa": 0.7, "anions'_mean_polar_shift_A": 0.281, "vacancies'_and_guest_anions'_sites": [{"what": "H", "bonded_sites": ["Hf", "La", "Zr"], "nearest_dopant_A": 2.0}, {"what": "H", "bonded_sites": ["Hf", "La", "Zr"], "nearest_dopant_A": 2.0}], "effective_polar_frequency_per_cm": 309, "ions'_part_of_the_permittivity_33": {"linear": 20.0, "between fields of ±1 MV/cm": 20.0}, "with_the_ions_clamped": {"e33_C_per_m2": 0.59, "C33_GPa": 418}, "ions'_part_of_e33_C_per_m2": {"linear": -2.16, "between strains of ±0.5%": -2.16}}}, "tetragonal (P4₂/nmc)": {"mean_static_permittivity": {"r²SCAN+rVV10": 69.9, "r²SCAN": 54.0, "PBEsol": 63.9, "LDA": 43.7, "HSE06": 51.3}, "static_permittivity's_principal_values": {"r²SCAN+rVV10": [20.9, 65.4, 123.5], "r²SCAN": [22.0, 59.3, 80.8], "PBEsol": [22.0, 68.4, 101.3], "LDA": [22.5, 50.6, 58.1], "HSE06": [23.4, 54.0, 76.4]}, "mean_optical_permittivity": {"r²SCAN+rVV10": 4.93, "r²SCAN": 4.89, "PBEsol": 5.38, "LDA": 5.41, "HSE06": 4.58}, "Hill_bulk_and_shear_moduli_GPa": {"r²SCAN+rVV10": [107, 45]}, "gap_eV": {"r²SCAN+rVV10": 4.47, "r²SCAN": 4.47, "PBEsol": 3.89, "LDA": 3.82, "HSE06": 5.5}, "lattice_constants_A": {"r²SCAN+rVV10": [5.209, 5.096, 5.118], "r²SCAN": [5.238, 5.114, 5.129], "PBEsol": [5.19, 5.086, 5.109], "LDA": [5.123, 5.043, 5.071], "HSE06": [5.224, 5.107, 5.12]}, "share_of_Hf_and_Zr_with_eight_bonds_of_those_that_vacancies_allow": {"r²SCAN+rVV10": 0.83, "r²SCAN": 0.6, "PBEsol": 0.83, "LDA": 0.9, "HSE06": 0.6}, "what_explains_them_in_r²SCAN+rVV10": {"volume_per_cation_site_A3": 33.97, "density_g_per_cm3": 8.124, "by_element": {"La": {"coordination": 7.7, "bond_A": 2.399, "bader_charge_e": 2.14, "mean_born_charge_e": 4.18, "shift_against_O_pm_per_MV_per_cm": 4.05}, "Hf": {"coordination": 6.3, "bond_A": 2.126, "bader_charge_e": 2.73, "mean_born_charge_e": 5.28, "shift_against_O_pm_per_MV_per_cm": 4.3}, "Zr": {"coordination": 6.8, "bond_A": 2.156, "bader_charge_e": 2.68, "mean_born_charge_e": 5.36, "shift_against_O_pm_per_MV_per_cm": 3.31}, "O": {"coordination": 3.3, "bond_A": 2.151, "bader_charge_e": -1.36, "mean_born_charge_e": -2.68}, "H": {"coordination": 2.8, "bond_A": 2.12, "bader_charge_e": -0.6, "mean_born_charge_e": -0.96, "shift_against_O_pm_per_MV_per_cm": 2.11}}, "largest_shear_stress_that_the_held_shape_leaves_GPa": 0.2, "anions'_mean_tetragonal_shift_along_a_b_c_A": [0.26, 0.01, 0.07], "vacancies'_and_guest_anions'_sites": [{"what": "H", "bonded_sites": ["Hf", "La", "Zr", "Zr"], "nearest_dopant_A": 2.1}, {"what": "H", "bonded_sites": ["Hf", "Zr", "Zr", "Zr"], "nearest_dopant_A": 4.1}], "effective_polar_frequency_per_cm": 164, "ions'_part_of_the_permittivity_33": {"linear": 112.7, "between fields of ±1 MV/cm": 87.5}}}, "monoclinic (P2₁/c)": {"mean_static_permittivity": {"r²SCAN+rVV10": 19.2, "r²SCAN": 19.6, "PBEsol": 20.0, "LDA": 19.0, "HSE06": 18.8}, "static_permittivity's_principal_values": {"r²SCAN+rVV10": [15.9, 20.1, 21.5], "r²SCAN": [16.3, 20.6, 21.9], "PBEsol": [16.6, 20.9, 22.6], "LDA": [15.8, 19.8, 21.5], "HSE06": [15.9, 19.7, 20.9]}, "mean_optical_permittivity": {"r²SCAN+rVV10": 4.75, "r²SCAN": 4.71, "PBEsol": 5.14, "LDA": 5.16, "HSE06": 4.4}, "Hill_bulk_and_shear_moduli_GPa": {"r²SCAN+rVV10": [165, 90]}, "gap_eV": {"r²SCAN+rVV10": 4.34, "r²SCAN": 4.34, "PBEsol": 3.79, "LDA": 3.78, "HSE06": 5.48}, "lattice_constants_A": {"r²SCAN+rVV10": [5.286, 5.137, 5.238], "r²SCAN": [5.327, 5.163, 5.234], "PBEsol": [5.296, 5.141, 5.223], "LDA": [5.237, 5.096, 5.19], "HSE06": [5.331, 5.168, 5.216]}, "what_explains_them_in_r²SCAN+rVV10": {"angles_deg": [90.0, 90.0, 98.5], "volume_per_cation_site_A3": 35.16, "density_g_per_cm3": 7.847, "by_element": {"La": {"coordination": 6.6, "bond_A": 2.335, "bader_charge_e": 2.12, "mean_born_charge_e": 4.19, "shift_against_O_pm_per_MV_per_cm": 0.65}, "Hf": {"coordination": 6.7, "bond_A": 2.126, "bader_charge_e": 2.71, "mean_born_charge_e": 5.17, "shift_against_O_pm_per_MV_per_cm": 0.55}, "Zr": {"coordination": 6.7, "bond_A": 2.141, "bader_charge_e": 2.67, "mean_born_charge_e": 5.23, "shift_against_O_pm_per_MV_per_cm": 0.58}, "O": {"coordination": 3.4, "bond_A": 2.142, "bader_charge_e": -1.35, "mean_born_charge_e": -2.62}, "H": {"coordination": 2.8, "bond_A": 2.072, "bader_charge_e": -0.62, "mean_born_charge_e": -0.94, "shift_against_O_pm_per_MV_per_cm": -0.06}}, "vacancies'_and_guest_anions'_sites": [{"what": "H", "bonded_sites": ["Hf", "La", "Zr"], "nearest_dopant_A": 2.1}, {"what": "H", "bonded_sites": ["Hf", "La", "Zr"], "nearest_dopant_A": 2.1}], "effective_polar_frequency_per_cm": 343, "ions'_part_of_the_permittivity_33": {"linear": 15.2, "between fields of ±1 MV/cm": 15.2}}}}, "changes": {"from": "Hf0.5Zr0.5O2, stress-free", "the polar phase's mean static permittivity": {"r²SCAN+rVV10": 0.3, "r²SCAN": 0.3, "PBEsol": 0.3, "LDA": 0.3, "HSE06": 0.3, "methods_agree_on_the_sign": "yes"}, "the polar phase's e33, in C/m²": {"r²SCAN+rVV10": -0.05, "r²SCAN": -0.04, "PBEsol": -0.03, "LDA": -0.05, "HSE06": -0.01, "methods_agree_on_the_sign": "too close to tell"}, "the polar phase's d33 with its plane clamped, in pm/V": {"r²SCAN+rVV10": -0.53, "r²SCAN": -0.44, "PBEsol": -0.44, "LDA": -0.52, "HSE06": -0.33, "methods_agree_on_the_sign": "yes"}, "the tetragonal phase's mean static permittivity": {"r²SCAN+rVV10": 9.7, "r²SCAN": -23.3, "PBEsol": 0.5, "LDA": -2.5, "HSE06": -11.6, "methods_agree_on_the_sign": "no"}, "the monoclinic phase's mean static permittivity": {"r²SCAN+rVV10": 0.7, "r²SCAN": 0.8, "PBEsol": 0.6, "LDA": 0.5, "HSE06": 0.7, "methods_agree_on_the_sign": "yes"}}, "r²SCAN+rVV10_structure_of_the_polar_phase": {"cell_A": [[10.551, 0.0, 0.0], [0.0, 10.139, 0.0], [0.0, 0.0, 10.199]], "fractional_positions": {"La": "0.9944 0.0043 0.9947; 0.7534 0.5014 0.7477", "Hf": "0.9849 0.9887 0.5000; 0.0181 0.7572 0.2484; 0.9846 0.4901 0.4968; 0.0136 0.2609 0.7453; 0.7354 0.7592 0.4948; 0.7330 0.2542 0.4972; 0.5098 0.7624 0.7517; 0.5156 0.7577 0.2488; 0.4851 0.4910 0.0032; 0.4858 0.4874 0.5022; 0.5137 0.2522 0.7496; 0.2663 0.9886 0.2527; 0.2365 0.7535 0.0003; 0.2341 0.7560 0.4993; 0.2392 0.2654 0.0010", "Zr": "0.0177 0.7549 0.7467; 0.9861 0.4895 0.0000; 0.0156 0.2648 0.2583; 0.7629 0.9898 0.7431; 0.7673 0.9913 0.2536; 0.7354 0.7663 0.0082; 0.7665 0.4921 0.2488; 0.7317 0.2588 0.0002; 0.4819 0.9922 0.0019; 0.4833 0.9878 0.5005; 0.5155 0.2574 0.2512; 0.2618 0.9889 0.7526; 0.2669 0.4893 0.7483; 0.2684 0.4923 0.2531; 0.2355 0.2544 0.4996", "O": "0.8574 0.8500 0.8674; 0.8839 0.8499 0.6204; 0.8701 0.8536 0.3753; 0.8777 0.8457 0.1310; 0.9454 0.5909 0.8230; 0.8252 0.5930 0.5443; 0.9398 0.5840 0.3085; 0.8112 0.5845 0.0556; 0.8760 0.3382 0.8796; 0.8858 0.3498 0.6167; 0.8661 0.3537 0.3744; 0.8867 0.3562 0.1271; 0.9283 0.0871 0.7850; 0.8118 0.0804 0.5516; 0.9396 0.0871 0.3125; 0.8067 0.0962 0.0789; 0.6109 0.8915 0.8770; 0.6313 0.8840 0.6254; 0.6152 0.8900 0.3763; 0.6313 0.8974 0.1286; 0.5807 0.6448 0.5883; 0.6852 0.6623 0.3155; 0.5671 0.6595 0.0710; 0.6037 0.3811 0.8812; 0.6231 0.3767 0.6168; 0.6184 0.3948 0.3738; 0.6335 0.3945 0.1258; 0.6793 0.1545 0.8212; 0.5686 0.1471 0.5755; 0.6809 0.1590 0.3214; 0.5589 0.1600 0.0720; 0.3661 0.8532 0.8754; 0.3824 0.8515 0.6253; 0.3659 0.8520 0.3745; 0.3861 0.8564 0.1252; 0.4454 0.5880 0.8227; 0.3234 0.5901 0.5700; 0.4375 0.5904 0.3236; 0.3197 0.5889 0.0727; 0.3634 0.3550 0.8746; 0.3832 0.3514 0.6246; 0.3685 0.3558 0.3756; 0.3849 0.3558 0.1248; 0.4253 0.0901 0.8227; 0.3158 0.0876 0.5735; 0.4320 0.0884 0.3224; 0.3045 0.0897 0.0722; 0.1252 0.8781 0.8672; 0.1340 0.8926 0.6208; 0.1172 0.8930 0.3755; 0.1438 0.8819 0.1315; 0.1918 0.6527 0.8220; 0.0731 0.6537 0.5703; 0.1850 0.6581 0.3232; 0.0691 0.6573 0.0706; 0.1191 0.3898 0.8764; 0.1345 0.3905 0.6260; 0.1193 0.3949 0.3776; 0.1374 0.3915 0.1275; 0.1679 0.1476 0.8403; 0.0685 0.1578 0.5655; 0.1841 0.1592 0.3170", "H": "0.6707 0.6833 0.8368; 0.0748 0.1858 0.0861"}}, "notes_on_the_results": {"doubts": ["In r²SCAN and HSE06 the tetragonal cell has distorted with the cell's own period, and only 60% of the Hf and Zr that could have eight bonds keep them. That can halve its permittivity. The other methods are in a less distorted form.", "The tetragonal phase's ions don't respond linearly to fields of ±1 MV/cm in r²SCAN+rVV10, so its linear values may hold only for much smaller ones."]}, "run_times": ["one phase's search with PET-MAD, and its r²SCAN+rVV10 relaxations in our DFT code, 6 runs (96 atoms): 850 to 4,039 s each on 8 vCPUs (AMD EPYC, Intel Xeon).", "r²SCAN+rVV10 relaxations and responses to fields and strains, for 3 phases, in our DFT code (96 atoms): 6,134 s on 16 vCPUs (AMD EPYC).", "the phases relaxed again in r²SCAN, in our DFT code, with steps from PET-MAD (96 atoms): 264 s on 8 vCPUs (Intel Xeon).", "r²SCAN relaxations and responses to fields and strains, for 3 phases, in our DFT code (96 atoms): 3,304 s on 16 vCPUs (Intel Xeon).", "the phases relaxed again in PBEsol, in our DFT code, with steps from PET-MAD (96 atoms): 181 s on 8 vCPUs (Intel Xeon).", "PBEsol relaxations and responses to fields and strains, for 3 phases, in our DFT code (96 atoms): 2,225 s on 16 vCPUs (AMD EPYC).", "the phases relaxed again in LDA, in our DFT code, with steps from PET-MAD (96 atoms): 207 s on 8 vCPUs (Intel Xeon).", "LDA relaxations and responses to fields and strains, for 3 phases, in our DFT code (96 atoms): 788 s on 16 vCPUs (AMD EPYC).", "HSE06 relaxations and responses to fields and strains, for 3 phases, in our DFT code (96 atoms): 500 s on one H100."]}